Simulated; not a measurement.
{"material": "amorphous SiO₂/largely crystalline HfO₂ with an oxide layer of 50% Be and 50% Tm", "family": "dipole layers between amorphous silica and largely crystalline hafnia", "design": {"dopant": "Be", "codopant": "Tm", "share": 50}, "added_cations_1e14_per_cm2": {"Be": 3.63, "Tm": 3.63}, "method": "Learned potentials made this structure. NEP89 quenched the two films, and PET-MAD relaxed them, and then, with every mass set to 25 u, melted the middle of the stack at 5000 K, held it at 3200 K for 4.5 ps, cooled it to 1400 K in 9 ps and then to 100 K, and relaxed it. r²SCAN in our DFT code at 500 eV (PAW, Γ point, dipole correction) then relaxed it for up to 12 steps, towards 0.12 eV/Å. Atoms tagged 0 stayed where the potentials put them, and those tagged 2 moved as one body. The undoped stacks' and crystalline oxides' values were calculated beforehand in our DFT code, with the same PAW files. A threshold shift is the vacuum step of a blank, which is the same stack with a layer of HfO₂, less this stack's. The learned potential is poor for open 4f shells, so it melted Lu in place of Tm, and only the DFT relaxation tells the two apart. There Tm is trivalent, with its 4f electrons held in the core, so their levels are left out of the gap.", "check_against_measurements": "This method missed its check: for six elements, differences between mean shifts were 0.32 V off, where 0.25 was allowed and predicting no change gives 0.44. That supports a large change's direction, and not its size. The other quantities are unchecked. No measured shift was compared for Be. No measured shift was compared for Tm.", "limits": "There is no silicon channel, gate metal or fixed charge, and the layer was put at the interface by hand. The potentials have no explicit long-range electrostatics. PET-MAD's energies favour large dipoles more than r²SCAN's do, so it probably exaggerates differences between layers. The slab's free faces can set its gap. The melt's height is fixed by an assumed volume for each oxide, which the added thickness mostly repeats.", "note": "This is one small glass. Its step scatters from glass to glass by 0.6 to 1.2 V, depending on the layer, so only the mean of many is a prediction. A state's shares are as our DFT code divides it among the atoms, and another division would give other shares.", "caution": "Some of these results are doubtful; see the notes after them.", "zero_of_the_shifts": "The blank only adds HfO₂ to HfO₂, which should shift nothing, yet its vacuum step lies 0.26 ± 0.05 V from that of the stack with no layer, for an unknown cause. So the zero of these shifts is unsure by about that much, and those from the blank were mostly more negative than the measured ones. This layer's mean shift is negative from the blank and positive from the stack with no layer, so the calculation doesn't show which way it moves a threshold.", "threshold_shift_of_all_cells_V": {"mean": -0.06, "standard_error": 0.083, "cells": 127, "mean_from_the_stack_with_no_layer": 0.203}, "r2SCAN": {"vacuum_step_hafnia_less_silica_eV": -1.675, "slab_gap_eV": 4.032, "highest_filled_state_shares": {"O": 0.95, "Si": 0.03, "Hf": 0.0, "Be": 0.0, "Tm": 0.01}, "lowest_empty_state_shares": {"O": 0.38, "Si": 0.0, "Hf": 0.61, "Be": 0.0, "Tm": 0.0}, "threshold_shift_V": 0.901, "largest_force_left_eV_per_angstrom": 0.036, "dopants": {"Be": {"effective_coordination_number": 3.18, "oxygen_bond_angstrom": 1.564, "share_of_its_oxygens_on_Si": 0.25, "share_of_its_oxygens_on_Hf": 0.92}, "Tm": {"effective_coordination_number": 5.03, "oxygen_bond_angstrom": 2.194, "share_of_its_oxygens_on_Si": 0.74, "share_of_its_oxygens_on_Hf": 0.47}}, "Si_O_Si_bridges": 39, "oxygens_on_one_Si": 18, "O_O_bonds": 0}, "structure_from_the_learned_potentials": {"cell_angstrom": [10.5, 10.5, 28.0], "elements": "O O O O O O Si O O O O Si O Si O O O O O O Si Si O O O Si O O Si Si O O Si O O O Si Si O O O Si O Si O Si O O O O O Si Si Si O O Si Si O Si O Si O Si O O O Si O O O Si O O O Hf O O O Hf Hf Hf O O O Hf Hf O O O O O O O O O O O Hf O O Hf O Hf O Hf O O Hf Hf O O Hf O O Hf Hf Hf O O O O O Hf Hf Hf O O O O O O Hf O O O Hf Hf O O Hf Hf O O O O Be Tm O O Tm O Tm O O Be Be Be Tm O O O", "tags": "100011010110110101000100011010111101001101001011100110001101101100100010121122221211212212122221111112212112212121122112222121111212211211122212111111111111111111", "positions_angstrom": [[0.035, 6.293, 12.603], [0.661, 9.747, 8.093], [6.392, 0.08, 5.829], [7.056, 6.276, 7.718], [2.132, 2.113, 12.216], [6.712, 4.325, 9.634], [3.548, 4.322, 8.34], [3.58, 9.805, 11.833], [1.014, 5.761, 5.471], [2.419, 8.43, 9.794], [5.617, 9.605, 13.205], [2.032, 4.522, 5.769], [8.04, 4.748, 15.489], [6.928, 9.46, 9.857], [0.21, 8.219, 5.975], [8.745, 2.137, 9.382], [8.786, 9.761, 6.818], [3.566, 5.349, 9.592], [6.623, 9.384, 8.243], [3.448, 2.837, 8.988], [7.683, 5.137, 8.649], [5.015, 0.117, 11.977], [4.848, 4.446, 7.371], [6.923, 8.059, 5.893], [3.56, 4.6, 5.118], [10.204, 6.374, 9.449], [4.713, 4.5, 11.879], [0.083, 6.417, 7.882], [1.753, 9.849, 9.301], [8.781, 2.547, 7.843], [8.376, 10.197, 10.153], [2.362, 5.144, 12.096], [2.951, 8.41, 11.333], [3.947, 7.126, 11.506], [0.452, 0.403, 5.715], [0.109, 3.815, 12.491], [10.4, 6.648, 6.272], [6.131, 1.59, 6.396], [0.643, 5.257, 10.186], [4.197, 10.35, 15.293], [1.228, 3.154, 5.321], [0.761, 5.046, 11.773], [7.602, 1.926, 6.955], [0.953, 1.858, 6.282], [10.328, 7.73, 10.385], [5.069, 4.354, 5.764], [8.698, 5.919, 9.651], [6.966, 8.112, 10.73], [7.506, 1.66, 11.66], [2.431, 1.623, 6.891], [10.278, 2.245, 7.336], [1.022, 1.0, 11.957], [8.687, 1.205, 10.71], [3.51, 1.493, 8.083], [5.62, 2.829, 5.444], [5.017, 1.381, 7.549], [7.027, 5.184, 14.244], [4.345, 1.177, 16.188], [8.871, 6.285, 5.785], [3.719, 5.544, 11.186], [1.191, 10.5, 10.65], [7.275, 6.494, 6.127], [7.826, 4.35, 13.047], [0.088, 7.823, 11.988], [2.263, 4.556, 7.381], [8.531, 4.134, 7.711], [5.757, 10.388, 10.549], [10.399, 9.663, 6.648], [6.222, 5.468, 5.372], [3.064, 0.186, 8.892], [1.659, 8.123, 12.309], [7.186, 9.444, 6.708], [10.005, 1.446, 11.591], [3.973, 10.169, 22.87], [4.035, 1.331, 19.326], [8.866, 7.839, 18.695], [9.21, 2.523, 20.869], [7.47, 7.729, 22.825], [7.475, 10.172, 22.873], [5.721, 3.77, 22.453], [7.713, 0.052, 17.213], [7.472, 1.112, 21.348], [3.478, 8.133, 14.807], [7.488, 1.535, 19.138], [3.971, 2.476, 22.82], [10.226, 9.817, 14.628], [3.976, 6.357, 21.347], [9.223, 10.493, 21.059], [3.099, 4.798, 14.906], [3.97, 4.92, 22.878], [0.526, 1.18, 19.079], [2.216, 2.516, 20.867], [0.476, 4.916, 22.882], [9.218, 7.77, 20.867], [5.725, 10.494, 21.055], [7.349, 6.604, 19.226], [5.371, 6.235, 16.863], [1.93, 6.444, 17.002], [2.36, 2.271, 18.639], [1.418, 9.204, 18.094], [9.363, 6.966, 17.067], [5.725, 9.022, 22.445], [5.718, 2.52, 20.864], [4.563, 4.525, 16.236], [7.471, 4.921, 22.882], [9.469, 2.657, 18.773], [6.352, 3.767, 17.402], [0.466, 2.474, 22.823], [9.22, 3.771, 22.457], [5.549, 7.392, 18.391], [5.724, 5.241, 21.063], [3.833, 8.533, 17.689], [7.472, 6.36, 21.352], [3.946, 6.48, 19.287], [6.986, 6.731, 13.885], [2.226, 9.019, 22.445], [0.476, 6.354, 21.35], [9.587, 3.904, 14.167], [3.836, 3.497, 17.967], [2.232, 7.766, 20.86], [7.465, 2.478, 22.825], [3.98, 7.727, 22.818], [9.224, 5.244, 21.07], [2.27, 7.498, 18.719], [3.972, 1.108, 21.345], [0.124, 5.472, 17.304], [0.382, 6.62, 19.187], [9.891, 2.105, 14.717], [8.884, 4.378, 17.964], [0.481, 7.725, 22.817], [4.924, 1.672, 12.378], [2.224, 5.238, 21.06], [9.223, 9.023, 22.45], [9.32, 9.774, 18.222], [8.981, 1.746, 17.102], [0.474, 10.166, 22.876], [5.661, 2.44, 18.726], [2.563, 9.39, 16.317], [0.804, 3.612, 18.236], [2.221, 10.49, 21.056], [0.472, 1.106, 21.35], [2.222, 3.77, 22.453], [0.954, 8.456, 15.305], [5.725, 7.769, 20.86], [0.272, 5.057, 15.316], [0.912, 0.124, 13.327], [4.494, 9.182, 14.305], [3.597, 3.162, 13.286], [8.329, 10.018, 15.42], [6.982, 8.84, 17.985], [6.55, 3.439, 11.486], [5.71, 1.046, 17.12], [1.986, 6.552, 14.719], [2.933, 0.98, 17.046], [4.279, 2.502, 15.331], [7.684, 4.394, 16.975], [10.089, 1.537, 16.07], [0.297, 10.313, 17.976], [7.311, 8.352, 12.737], [9.516, 8.663, 12.879], [0.487, 0.303, 16.34], [5.637, 4.464, 14.511]]}, "structure_after_r2SCAN": {"cell_angstrom": [10.5, 10.5, 28.0], "elements": "O O O O O O Si O O O O Si O Si O O O O O O Si Si O O O Si O O Si Si O O Si O O O Si Si O O O Si O Si O Si O O O O O Si Si Si O O Si Si O Si O Si O Si O O O Si O O O Si O O O Hf O O O Hf Hf Hf O O O Hf Hf O O O O O O O O O O O Hf O O Hf O Hf O Hf O O Hf Hf O O Hf O O Hf Hf Hf O O O O O Hf Hf Hf O O O O O O Hf O O O Hf Hf O O Hf Hf O O O O Be Tm O O Tm O Tm O O Be Be Be Tm O O O", "tags": "100011010110110101000100011010111101001101001011100110001101101100100010121122221211212212122221111112212112212121122112222121111212211211122212111111111111111111", "positions_angstrom": [[0.014, 6.252, 12.493], [0.661, 9.747, 8.093], [6.392, 0.08, 5.829], [7.056, 6.276, 7.718], [2.108, 2.093, 11.98], [6.652, 4.304, 9.541], [3.548, 4.322, 8.34], [3.542, 9.739, 11.739], [1.014, 5.761, 5.471], [2.474, 8.354, 9.671], [5.51, 9.499, 13.12], [2.032, 4.522, 5.769], [7.797, 4.398, 15.269], [6.946, 9.432, 9.857], [0.21, 8.219, 5.975], [8.689, 2.16, 9.401], [8.786, 9.761, 6.818], [3.518, 5.387, 9.545], [6.623, 9.384, 8.243], [3.448, 2.837, 8.988], [7.683, 5.137, 8.649], [4.98, 0.036, 11.9], [4.848, 4.446, 7.371], [6.923, 8.059, 5.893], [3.56, 4.6, 5.118], [10.18, 6.328, 9.41], [4.671, 4.433, 11.752], [0.083, 6.417, 7.882], [1.788, 9.782, 9.243], [8.781, 2.547, 7.843], [8.395, 10.182, 10.046], [2.305, 5.098, 12.027], [2.94, 8.339, 11.228], [3.944, 7.08, 11.476], [0.452, 0.403, 5.715], [-0.026, 3.748, 12.318], [10.4, 6.648, 6.272], [6.131, 1.59, 6.396], [0.628, 5.193, 10.09], [3.86, 10.196, 14.923], [1.228, 3.154, 5.321], [0.704, 4.971, 11.67], [7.602, 1.926, 6.955], [0.953, 1.858, 6.282], [10.342, 7.708, 10.265], [5.069, 4.354, 5.764], [8.679, 5.89, 9.678], [6.991, 8.15, 10.815], [7.584, 1.557, 11.73], [2.431, 1.623, 6.891], [10.278, 2.245, 7.336], [1.07, 0.907, 11.845], [8.702, 1.143, 10.68], [3.51, 1.493, 8.083], [5.62, 2.829, 5.444], [5.017, 1.381, 7.549], [6.811, 4.988, 14.062], [4.068, 0.962, 15.872], [8.871, 6.285, 5.785], [3.687, 5.516, 11.135], [1.195, 10.335, 10.613], [7.275, 6.494, 6.127], [7.593, 4.201, 12.824], [0.075, 7.783, 11.853], [2.263, 4.556, 7.381], [8.531, 4.134, 7.711], [5.756, 10.387, 10.484], [10.399, 9.663, 6.648], [6.222, 5.468, 5.372], [3.064, 0.186, 8.892], [1.643, 8.039, 12.181], [7.186, 9.444, 6.708], [10.048, 1.331, 11.514], [3.629, 9.886, 22.536], [3.702, 1.034, 18.998], [8.55, 7.564, 18.342], [8.865, 2.239, 20.534], [7.125, 7.445, 22.49], [7.131, 9.888, 22.538], [5.376, 3.486, 22.118], [7.428, -0.256, 16.778], [7.128, 0.828, 21.013], [3.283, 7.911, 14.579], [7.166, 1.246, 18.837], [3.626, 2.193, 22.485], [10.093, 9.855, 14.333], [3.631, 6.073, 21.012], [8.878, 10.209, 20.724], [2.845, 4.643, 14.736], [3.625, 4.636, 22.544], [0.174, 0.906, 18.792], [1.871, 2.232, 20.533], [0.131, 4.632, 22.548], [8.873, 7.486, 20.532], [5.38, 10.21, 20.721], [7.03, 6.353, 18.906], [5.143, 6.031, 16.607], [1.569, 6.231, 16.678], [2.036, 2.0, 18.301], [1.126, 8.978, 17.797], [9.026, 6.665, 16.728], [5.38, 8.738, 22.11], [5.374, 2.236, 20.53], [4.295, 4.339, 16.052], [7.126, 4.637, 22.548], [9.106, 2.36, 18.459], [6.046, 3.512, 17.166], [0.121, 2.19, 22.488], [8.875, 3.487, 22.122], [5.233, 7.187, 18.124], [5.38, 4.957, 20.728], [3.538, 8.302, 17.42], [7.128, 6.076, 21.018], [3.605, 6.216, 18.955], [6.866, 6.556, 13.828], [1.882, 8.735, 22.111], [0.132, 6.07, 21.016], [9.306, 3.569, 13.876], [3.515, 3.248, 17.723], [1.887, 7.482, 20.526], [7.12, 2.194, 22.491], [3.635, 7.443, 22.484], [8.879, 4.96, 20.736], [1.932, 7.25, 18.391], [3.628, 0.824, 21.01], [-0.199, 5.179, 16.977], [0.048, 6.344, 18.86], [9.642, 1.728, 14.406], [8.571, 4.125, 17.753], [0.136, 7.441, 22.482], [4.882, 1.6, 12.264], [1.879, 4.954, 20.726], [8.879, 8.739, 22.116], [9.002, 9.507, 17.842], [8.573, 1.528, 16.746], [0.129, 9.882, 22.541], [5.345, 2.133, 18.416], [2.324, 9.18, 16.028], [0.46, 3.282, 17.829], [1.876, 10.206, 20.722], [0.127, 0.822, 21.015], [1.877, 3.486, 22.118], [0.718, 8.37, 15.003], [5.38, 7.485, 20.526], [-0.022, 4.718, 15.021], [1.036, 0.064, 13.235], [4.254, 8.996, 14.036], [3.514, 3.136, 13.137], [8.055, 9.698, 14.97], [6.678, 8.584, 17.617], [6.391, 3.189, 11.264], [5.431, 0.759, 16.787], [1.709, 6.385, 14.425], [2.659, 0.757, 16.72], [4.06, 2.343, 15.124], [7.391, 4.116, 16.75], [9.792, 1.376, 15.848], [-0.01, 10.065, 17.68], [7.29, 8.309, 12.887], [9.498, 8.65, 12.681], [0.186, 0.179, 16.158], [5.393, 4.307, 14.319]]}, "notes_on_the_results": {"known_limit": "Where our DFT code holds a lanthanide's 4f shell in the core, it uses pslibrary's PAW files with an added f projector. That projector was set by agreement with VASP, so a repeat in VASP isn't wholly independent. "}, "run_times": ["melt and quench of 2 cells with the learned potential PET-MAD, 64 runs (162 atoms): 2,083 to 5,245 s each on 4 vCPUs (AMD EPYC, Intel Xeon).", "r²SCAN relaxation in our DFT code, 128 runs (162 atoms): 116 to 1,040 s each on 16 vCPUs (AMD EPYC, Intel Xeon).", "HSE06 single point in our DFT code, 4 runs (162 atoms): 441 to 1,067 s each on 16 vCPUs (AMD EPYC, Intel Xeon)."]}